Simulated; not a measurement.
{"formula": "Mg2SiSe4", "space_group": "Pnma", "property": "point defect", "of": {"defect": "Si on Se's site", "site": ["Se", "8d", 0.1673, 0.5212, 0.2491]}, "method": {"name": "HSE06 supercell at one k-point, with the atoms held where r²SCAN left them after a search in PBEsol, and corrected for its size", "program": "VASP 6.6.1, with our DFT code for the band gap and the permittivities, and pydefect 0.10.1 for the correction", "known_error": "This sort of defect wasn't checked systematically, but donors' levels deeper than 0.1 eV were 0.3 eV from measured ones on average, and anion vacancies' 0.5 eV."}, "notes": ["The remaining notes are on the crystal's structure and ground state.", "The gap in r²SCAN is typically 20 to 30% too narrow, by our tests."], "caution": "Some of these results are doubtful; see the notes after them.", "values": {"host_band_gap_eV": 3.07, "stable_charges": [4, 2, 1, 0, -1, -2], "further_charges_may_be_stable": true, "transition_levels": [{"charges": "+4/+2", "above_valence_band_eV": 0.14, "below_conduction_band_eV": 2.93}, {"charges": "+2/+1", "above_valence_band_eV": 1.2, "below_conduction_band_eV": 1.87}, {"charges": "+1/0", "above_valence_band_eV": 1.38, "below_conduction_band_eV": 1.69}, {"charges": "0/-1", "above_valence_band_eV": 2.01, "below_conduction_band_eV": 1.06}, {"charges": "-1/-2", "above_valence_band_eV": 2.55, "below_conduction_band_eV": 0.52}]}, "structure": {"cell": {"a": 13.405, "b": 7.831, "c": 6.254}, "sites": [["Mg", "4a", 0, 0, 0], ["Mg", "4c", 0.2318, 0.25, 0.4939], ["Si", "4c", 0.4111, 0.25, 0.9045], ["Se", "4c", 0.0677, 0.25, 0.7431], ["Se", "4c", 0.4076, 0.25, 0.2646], ["Se", "8d", 0.1673, 0.5212, 0.2491]], "relaxed_in": "r²SCAN", "starting_structure": "a calculated one from the Materials Project"}, "ground_state": {"method": "r²SCAN", "program": "our DFT code", "energy_above_hull_meV_per_atom": 0, "magnetic_order": "none"}, "notes_on_the_results": {"notes": ["Charges from +4 to −2 were calculated, in a supercell of 56 atoms whose images lie 10.0 Å apart. There, at one mean-value k-point, away from Γ, VASP relaxed 27 defect structures with PBEsol, and then, with r²SCAN, the best at each charge that the defect held. A relaxation stops, often at its first step in the second functional, once it is predicted to gain under 4 meV more in the first or 8 meV in the second, and that gain is counted. One that runs out of steps may have up to 50 meV left. The size correction (after Kumagai and Oba) uses a static permittivity of 9.4 to 10.7 by axis. Of three sites it is on the one that is lowest at a charge of −2, by 0.21 and 0.23 eV in PBEsol. Its other charges were started only there, and on another site its levels may differ.", "VASP then ran HSE06 on seven of the defect's structures and on the perfect cell, with the atoms held. Those are the states that were stable in r²SCAN or might become so, and the hybrid hasn't tested any other charge. The valence-band top is the perfect cell's highest level, moved by r²SCAN's step from its k-point to the true top, and the gap of 3.1 eV is HSE06's by our DFT code.", "As the Fermi level rises through the gap, the defect's charge goes from +4 to +2, then +1, then 0, then −1, then −2. (+4/+2) lies 0.14 eV above the valence-band top and 2.93 eV below the conduction-band bottom. It takes more than one electron at once (negative U), and there the charge +3 lies 0.41 eV higher. (+2/+1) lies 1.20 eV above the valence-band top and 1.87 eV below the conduction-band bottom. (+1/0) lies 1.38 eV above the valence-band top and 1.69 eV below the conduction-band bottom. (0/−1) lies 2.01 eV above the valence-band top and 1.06 eV below the conduction-band bottom. (−1/−2) lies 2.55 eV above the valence-band top and 0.52 eV below the conduction-band bottom.", "Counting from the valence-band top, the study from r²SCAN's energies, in the same gap, has (+4/+2) at 0.16 eV; (+2/+1) at 1.11 eV; (+1/0) at 1.43 eV; (0/−1) at 1.89 eV; (−1/−2) at 2.59 eV.", "At a charge of −2, it has 1 Si at 2.22 Å and 3 Mg at 2.59 to 2.63 Å, where Se had 1 Si at 2.29 Å and 3 Mg at 2.75 Å. At a charge of −1, with one unpaired electron and 56% of the atoms' spin on one Si, it has 1 Si at 2.29 Å and 3 Mg at 2.64 to 2.80 Å, where Se had 1 Si at 2.29 Å and 3 Mg at 2.75 Å. At a charge of 0, it has 1 Si at 2.33 Å, 1 Se at 2.49 Å and 2 Mg at 2.62 to 2.65 Å, where Se had 1 Si at 2.29 Å and 3 Mg at 2.75 Å (of which 1 Mg is now 3.67 Å away), and lies 0.9 Å off the site, and one Se atom has moved 0.8 Å towards the defect's site. At a charge of +1, with one unpaired electron and 56% of the atoms' spin on one Si, it has 1 Si at 2.38 Å, 1 Se at 2.46 Å and 2 Mg at 2.65 to 2.91 Å, where Se had 1 Si at 2.29 Å and 3 Mg at 2.75 Å (of which 1 Mg is now 3.93 Å away), and lies 1.0 Å off the site. At a charge of +2, it has 1 Si at 2.44 Å, 2 Se at 2.46 Å and 1 Mg at 2.62 Å, where Se had 1 Si at 2.29 Å and 3 Mg at 2.75 Å (of which 2 Mg are now 3.46 to 4.42 Å away), and lies 1.5 Å off the site.", "That near the valence-band top, and at so high a charge, (+4/+2) may not lie in the gap at all, given the error of the correction for the cell's size.", "No charge more positive than +4 was calculated, though it may reach one, so a level may be missing. Only the nearest neighbours are listed, so longer bonds may be left out.", "The charge +1 is stable by only 0.09 eV, which is within this method's error, so it may not be stable at all. HSE06 often makes so wide a gap too narrow, by a few tenths of an eV or, in the widest, by over 2 eV, so levels may lie further from one edge or both than is given, and one just inside the true gap may be missed."]}, "run_times": {"this_property": ["Our DFT code, r²SCAN single point (28 atoms, 18 k-points): 23 s on 4 vCPUs (AMD EPYC).", "Our DFT code, HSE06 single point (28 atoms, 18 k-points): 1.9 min on 32 vCPUs (AMD EPYC).", "Our DFT code, r²SCAN single point with band energies (28 atoms, 32 k-points, bands at 4 k-points): 14 s on 16 vCPUs (AMD EPYC).", "Our DFT code, r²SCAN DFPT Γ-point phonons, permittivity and Born charges with their ground state (28 atoms, 24 k-points, further k-points of its own for the field's response): 3.7 min on 16 vCPUs (AMD EPYC).", "pydefect, finite-size charge corrections, 34 runs: 2 to 3 s each on 4 vCPUs, summing to 80 s.", "Its runs, timed or not, include those on the perfect crystal, and the semilocal search for the defect's structures."]}}